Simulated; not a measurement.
{"material": "amorphous SiO₂/largely crystalline HfO₂ with an oxide layer of 75% Li and 25% W", "family": "dipole layers between amorphous silica and largely crystalline hafnia", "design": {"dopant": "Li", "codopant": "W", "share": 25}, "added_cations_1e14_per_cm2": {"Li": 5.44, "W": 1.81}, "method": "Learned potentials made this structure. NEP89 quenched the two films, and PET-MAD relaxed them, and then, with every mass set to 25 u, melted the middle of the stack at 5000 K, held it at 3200 K for 4.5 ps, cooled it to 1400 K in 9 ps and then to 100 K, and relaxed it. r²SCAN at 500 eV (PAW, Γ point, dipole correction) then relaxed it for up to 12 steps, towards 0.12 eV/Å. Atoms tagged 0 stayed where the potentials put them, and those tagged 2 moved as one body. The undoped stacks' and crystalline oxides' values were calculated beforehand in the DFT code, with the same PAW files. A threshold shift is the vacuum step of a blank, which is the same stack with a layer of HfO₂, less this stack's.", "check_against_measurements": "This method missed its check: for six elements, differences between mean shifts were 0.32 V off, where 0.25 was allowed and predicting no change gives 0.44. That supports a large change's direction, and not its size. The other quantities are unchecked. No measured shift was compared for Li. No measured shift was compared for W.", "limits": "There is no silicon channel, gate metal or fixed charge, and the layer was put at the interface by hand. The potentials have no explicit long-range electrostatics. PET-MAD's energies favour large dipoles more than r²SCAN's do, so it probably exaggerates differences between layers. The slab's free faces can set its gap. The melt's height is fixed by an assumed volume for each oxide, which the added thickness mostly repeats.", "note": "This is one small glass. Its step scatters from glass to glass by 0.6 to 1.2 V, depending on the layer, so only the mean of many is a prediction. A state's shares are as the DFT code divides it among the atoms, and another division would give other shares.", "zero_of_the_shifts": "The blank only adds HfO₂ to HfO₂, which should shift nothing, yet its vacuum step lies 0.26 ± 0.05 V from that of the stack with no layer, for an unknown cause. So the zero of these shifts is unsure by about that much, and those from the blank were mostly more negative than the measured ones.", "threshold_shift_of_all_cells_V": {"mean": -0.741, "standard_error": 0.079, "cells": 127, "mean_from_the_stack_with_no_layer": -0.474}, "r2SCAN": {"vacuum_step_hafnia_less_silica_eV": -0.495, "slab_gap_eV": 3.341, "highest_filled_state_shares": {"Si": 0.0, "O": 0.95, "Hf": 0.05, "Li": 0.0, "W": 0.0}, "lowest_empty_state_shares": {"Si": 0.01, "O": 0.37, "Hf": 0.04, "Li": 0.02, "W": 0.56}, "threshold_shift_V": -0.356, "largest_force_left_eV_per_angstrom": 1.105, "dopants": {"Li": {"effective_coordination_number": 2.83, "oxygen_bond_angstrom": 1.964, "share_of_its_oxygens_on_Si": 0.2, "share_of_its_oxygens_on_Hf": 0.6}, "W": {"effective_coordination_number": 4.33, "oxygen_bond_angstrom": 1.825, "share_of_its_oxygens_on_Si": 0.1, "share_of_its_oxygens_on_Hf": 0.5}}, "Si_O_Si_bridges": 45, "oxygens_on_one_Si": 6, "O_O_bonds": 0}, "structure_from_the_learned_potentials": {"cell_angstrom": [10.5, 10.5, 28.0], "elements": "Si O Si O O O O O O Si O O O O Si Si O Si O Si O O O O Si O Si Si O O Si O O Si Si Si O O O Si O Si O O O Si Si Si Si O O O O O O O O O O O Si Si O O Si O O Si O O O O O O O Hf Hf O O Hf O O O Hf O O Hf O Hf O O Hf O Hf O O Hf Hf O O Hf O O Hf O O O O Hf Hf Hf O O O O O Hf O Hf O O O O O O O O Hf Hf O O O Hf Hf Hf O O O O O O Hf Hf O O O Li O O Li Li W O Li Li O O Li W O O", "tags": "00010100001101010001111001111001111101100101001000011001000111011110001111212111112121212121211111221211212122221112212222211211122122121222122211111111111111111", "positions_angstrom": [[9.522, 5.212, 6.362], [1.116, 10.161, 7.572], [8.882, 2.516, 6.355], [2.453, 9.643, 11.645], [2.77, 6.05, 5.529], [8.263, 3.043, 12.288], [8.828, 3.955, 5.578], [6.67, 3.954, 8.928], [2.35, 8.626, 5.647], [1.227, 9.735, 5.982], [0.861, 7.043, 12.983], [6.785, 6.209, 11.932], [7.623, 1.512, 6.088], [2.903, 0.336, 9.366], [9.323, 7.994, 6.301], [3.363, 4.421, 9.124], [2.025, 3.406, 5.267], [4.542, 7.228, 8.812], [2.175, 1.933, 7.317], [1.827, 0.338, 12.58], [8.453, 1.273, 10.318], [0.219, 1.291, 9.15], [2.429, 0.347, 14.12], [5.944, 7.46, 7.994], [6.15, 8.318, 6.614], [9.638, 5.192, 15.135], [7.508, 7.553, 11.502], [9.53, 7.933, 9.402], [0.277, 0.144, 12.961], [8.635, 5.38, 7.729], [1.447, 2.0, 5.86], [8.913, 7.866, 12.298], [6.133, 2.414, 10.837], [5.889, 10.152, 12.409], [9.406, 4.003, 11.613], [1.88, 3.273, 11.653], [1.71, 0.561, 5.139], [4.232, 3.094, 9.286], [4.833, 0.072, 11.232], [3.375, 7.465, 6.097], [9.518, 6.581, 5.519], [7.508, 1.871, 11.45], [7.717, 8.217, 6.194], [4.267, 5.767, 9.54], [3.365, 7.484, 7.723], [2.111, 4.739, 6.243], [10.165, 6.88, 11.962], [8.258, 4.146, 8.704], [6.875, 0.624, 7.254], [3.033, 4.495, 7.538], [9.944, 7.774, 7.807], [7.1, 0.768, 12.536], [9.516, 5.414, 12.313], [5.924, 9.937, 6.706], [8.842, 2.826, 7.953], [9.784, 9.49, 9.783], [4.935, 7.755, 5.642], [0.576, 4.932, 6.741], [10.242, 9.147, 5.613], [0.023, 7.045, 10.363], [9.288, 0.412, 9.234], [5.759, 2.692, 9.301], [5.98, 1.523, 8.246], [8.003, 7.574, 9.903], [3.585, 9.836, 10.484], [9.027, 4.262, 10.082], [6.529, 8.786, 11.893], [1.67, 0.915, 8.47], [10.326, 1.927, 5.983], [8.086, 10.448, 8.099], [2.559, 4.003, 12.936], [2.242, 4.135, 10.283], [6.844, 0.22, 17.056], [7.131, 4.717, 15.7], [1.574, 4.567, 22.856], [0.096, 9.929, 14.872], [8.579, 6.012, 21.326], [10.152, 3.707, 17.418], [9.486, 8.122, 15.317], [10.371, 7.255, 18.691], [1.469, 8.539, 15.266], [1.202, 8.868, 18.596], [6.822, 2.176, 20.85], [10.43, 10.485, 18.484], [1.567, 2.123, 22.793], [7.601, 3.294, 17.7], [3.323, 3.419, 22.432], [9.04, 2.529, 15.147], [6.824, 3.426, 22.437], [3.328, 7.027, 17.562], [5.077, 9.817, 22.853], [3.376, 1.944, 18.681], [10.321, 7.419, 20.835], [3.419, 8.931, 18.017], [8.663, 0.863, 19.172], [1.517, 1.033, 19.206], [7.923, 9.172, 16.293], [3.983, 0.26, 15.303], [6.827, 10.146, 21.039], [8.58, 9.824, 22.85], [6.813, 1.531, 18.496], [3.327, 4.89, 21.041], [3.924, 2.589, 14.932], [6.718, 7.488, 18.729], [10.323, 10.145, 21.029], [2.364, 3.447, 17.846], [3.322, 2.169, 20.845], [0.209, 0.514, 16.62], [5.077, 0.76, 21.33], [10.327, 8.673, 22.419], [1.575, 0.757, 21.318], [10.316, 2.173, 20.839], [5.257, 10.187, 13.877], [3.249, 0.558, 17.23], [8.57, 6.388, 19.145], [8.575, 2.131, 22.802], [5.077, 6.008, 21.329], [2.049, 5.208, 15.248], [3.328, 8.671, 22.423], [6.837, 7.424, 20.844], [3.33, 7.417, 20.84], [3.329, 10.142, 21.032], [5.071, 4.569, 22.861], [8.598, 10.326, 14.854], [6.726, 7.595, 16.708], [1.576, 7.376, 22.788], [5.056, 0.852, 19.294], [0.506, 6.855, 14.972], [2.229, 5.421, 17.441], [8.586, 7.38, 22.801], [6.826, 4.896, 21.047], [5.147, 8.661, 18.884], [8.575, 0.764, 21.324], [1.576, 6.003, 21.322], [5.945, 4.511, 17.342], [5.07, 2.126, 22.806], [5.101, 2.845, 17.893], [5.082, 7.377, 22.799], [8.576, 4.574, 22.857], [10.326, 4.89, 21.036], [5.677, 5.82, 18.831], [6.832, 8.674, 22.429], [10.322, 3.42, 22.428], [1.578, 9.817, 22.843], [2.286, 1.709, 11.782], [0.288, 3.229, 11.763], [8.371, 1.319, 13.928], [4.304, 4.985, 16.212], [1.36, 5.895, 19.239], [0.92, 2.39, 16.883], [10.414, 3.567, 19.367], [8.867, 3.928, 16.143], [4.179, 9.019, 16.152], [4.762, 7.255, 16.181], [5.115, 5.632, 11.709], [9.012, 8.858, 18.032], [0.518, 6.426, 16.999], [6.92, 5.407, 13.715], [3.571, 4.291, 14.542], [4.197, 8.409, 9.916], [4.86, 5.07, 13.616]]}, "structure_after_r2SCAN": {"cell_angstrom": [10.5, 10.5, 28.0], "elements": "Si O Si O O O O O O Si O O O O Si Si O Si O Si O O O O Si O Si Si O O Si O O Si Si Si O O O Si O Si O O O Si Si Si Si O O O O O O O O O O O Si Si O O Si O O Si O O O O O O O Hf Hf O O Hf O O O Hf O O Hf O Hf O O Hf O Hf O O Hf Hf O O Hf O O Hf O O O O Hf Hf Hf O O O O O Hf O Hf O O O O O O O O Hf Hf O O O Hf Hf Hf O O O O O O Hf Hf O O O Li O O Li Li W O Li Li O O Li W O O", "tags": "00010100001101010001111001111001111101100101001000011001000111011110001111212111112121212121211111221211212122221112212222211211122122121222122211111111111111111", "positions_angstrom": [[9.522, 5.212, 6.362], [1.116, 10.161, 7.572], [8.882, 2.516, 6.355], [2.582, 9.698, 11.58], [2.77, 6.05, 5.529], [8.346, 3.014, 12.31], [8.828, 3.955, 5.578], [6.67, 3.954, 8.928], [2.35, 8.626, 5.647], [1.227, 9.735, 5.982], [0.996, 6.973, 12.835], [6.826, 6.273, 11.886], [7.623, 1.512, 6.088], [2.958, 0.318, 9.264], [9.323, 7.994, 6.301], [3.385, 4.444, 9.107], [2.025, 3.406, 5.267], [4.542, 7.228, 8.812], [2.175, 1.933, 7.317], [1.836, 0.462, 12.317], [8.438, 1.198, 10.369], [0.214, 1.287, 9.151], [2.285, 0.678, 13.887], [5.944, 7.46, 7.994], [6.15, 8.318, 6.614], [10.3, 5.262, 15.005], [7.56, 7.607, 11.469], [9.556, 7.925, 9.397], [0.297, 0.077, 12.577], [8.635, 5.38, 7.729], [1.447, 2.0, 5.86], [8.974, 7.88, 12.279], [6.197, 2.465, 10.85], [5.877, 10.172, 12.337], [9.455, 4.013, 11.628], [1.975, 3.366, 11.578], [1.71, 0.561, 5.139], [4.248, 3.115, 9.33], [4.942, 0.13, 11.072], [3.375, 7.465, 6.097], [9.518, 6.581, 5.519], [7.53, 1.859, 11.503], [7.717, 8.217, 6.194], [4.316, 5.762, 9.507], [3.365, 7.484, 7.723], [2.111, 4.739, 6.243], [10.19, 6.854, 11.95], [8.258, 4.146, 8.704], [6.875, 0.624, 7.254], [3.033, 4.495, 7.538], [9.944, 7.774, 7.807], [7.028, 0.829, 12.63], [9.436, 5.435, 12.334], [5.924, 9.937, 6.706], [8.842, 2.826, 7.953], [9.827, 9.476, 9.771], [4.935, 7.755, 5.642], [0.576, 4.932, 6.741], [10.242, 9.147, 5.613], [0.011, 6.988, 10.338], [9.288, 0.391, 9.255], [5.771, 2.684, 9.318], [5.98, 1.523, 8.246], [8.025, 7.6, 9.868], [3.673, 9.871, 10.396], [9.042, 4.21, 10.089], [6.644, 8.882, 11.811], [1.67, 0.915, 8.47], [10.326, 1.927, 5.983], [8.086, 10.448, 8.099], [2.908, 3.945, 12.77], [2.203, 4.235, 10.193], [7.537, 0.067, 17.02], [7.773, 4.616, 15.46], [2.223, 4.401, 22.668], [0.43, 10.08, 14.575], [9.228, 5.846, 21.137], [10.808, 3.702, 17.188], [10.214, 8.22, 15.184], [11.014, 7.11, 18.533], [2.185, 8.773, 14.884], [1.846, 8.714, 18.483], [7.471, 2.01, 20.662], [11.056, 10.338, 18.331], [2.216, 1.957, 22.605], [8.251, 3.147, 17.413], [3.971, 3.253, 22.244], [9.754, 2.527, 14.859], [7.473, 3.26, 22.248], [4.02, 6.7, 17.642], [5.726, 9.651, 22.664], [4.006, 1.731, 18.454], [10.97, 7.253, 20.646], [4.056, 8.635, 18.028], [9.318, 0.733, 19.011], [2.138, 0.88, 19.033], [8.529, 9.073, 16.184], [3.708, -0.384, 15.14], [7.476, 9.98, 20.851], [9.228, 9.658, 22.662], [7.457, 1.442, 18.367], [3.976, 4.724, 20.852], [4.103, 2.413, 14.809], [7.44, 7.308, 18.546], [10.972, 9.979, 20.84], [2.993, 3.267, 17.666], [3.97, 2.003, 20.656], [0.722, 0.407, 16.46], [5.726, 0.594, 21.142], [10.976, 8.507, 22.23], [2.223, 0.591, 21.129], [10.964, 2.007, 20.65], [5.071, 10.006, 13.693], [3.756, 0.286, 17.075], [9.237, 6.194, 18.969], [9.224, 1.965, 22.614], [5.726, 5.842, 21.141], [2.654, 5.263, 15.047], [3.977, 8.505, 22.234], [7.486, 7.258, 20.655], [3.979, 7.251, 20.652], [3.978, 9.976, 20.844], [5.72, 4.403, 22.672], [8.956, 10.31, 14.689], [7.361, 7.496, 16.512], [2.225, 7.21, 22.6], [5.69, 0.678, 19.1], [1.209, 6.937, 14.808], [2.82, 5.24, 17.245], [9.235, 7.214, 22.612], [7.475, 4.731, 20.858], [5.852, 8.45, 18.748], [9.224, 0.598, 21.136], [2.225, 5.837, 21.133], [6.557, 4.326, 17.084], [5.718, 1.96, 22.618], [5.743, 2.692, 17.749], [5.731, 7.211, 22.61], [9.225, 4.408, 22.669], [10.974, 4.724, 20.848], [6.418, 5.631, 18.564], [7.481, 8.508, 22.24], [10.971, 3.254, 22.24], [2.226, 9.651, 22.655], [2.25, 1.771, 11.422], [0.399, 3.403, 11.869], [8.422, 1.396, 14.061], [4.879, 4.752, 15.982], [1.919, 5.67, 19.038], [1.521, 2.278, 16.702], [11.094, 3.508, 19.166], [9.534, 3.913, 15.893], [4.525, 8.615, 16.076], [5.429, 7.044, 16.139], [5.394, 5.306, 11.596], [9.629, 8.686, 17.918], [1.237, 6.49, 16.791], [7.326, 5.273, 13.486], [4.031, 4.08, 14.348], [4.242, 8.422, 9.885], [5.397, 4.555, 13.378]]}, "run_times": ["melt and quench of 2 cells with the learned potential PET-MAD, 64 runs (161 atoms): 2,930 to 5,419 s each on 4 vCPUs (AMD EPYC, Intel Xeon).", "r²SCAN relaxation, 127 runs (161 atoms): 95 to 744 s each on 16 vCPUs (AMD EPYC, Intel Xeon).", "HSE06 single point, 4 runs (161 atoms): 447 to 603 s each on 16 vCPUs (AMD EPYC, Intel Xeon)."]}